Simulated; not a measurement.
{"material": "amorphous SiO₂/largely crystalline HfO₂ with an oxide layer of 75% Ga and 25% Nd", "family": "dipole layers between amorphous silica and largely crystalline hafnia", "design": {"dopant": "Ga", "codopant": "Nd", "share": 25}, "added_cations_1e14_per_cm2": {"Ga": 5.44, "Nd": 1.81}, "method": "Learned potentials made this structure. NEP89 quenched the two films, and PET-MAD relaxed them, and then, with every mass set to 25 u, melted the middle of the stack at 5000 K, held it at 3200 K for 4.5 ps, cooled it to 1400 K in 9 ps and then to 100 K, and relaxed it. r²SCAN in our DFT code at 500 eV (PAW, Γ point, dipole correction) then relaxed it for up to 12 steps, towards 0.12 eV/Å. Atoms tagged 0 stayed where the potentials put them, and those tagged 2 moved as one body. The undoped stacks' and crystalline oxides' values were calculated beforehand in our DFT code, with the same PAW files. A threshold shift is the vacuum step of a blank, which is the same stack with a layer of HfO₂, less this stack's. The learned potential is poor for open 4f shells, so it melted La in place of Nd, and only the DFT relaxation tells the two apart. There Nd is trivalent, with its 4f electrons held in the core, so their levels are left out of the gap.", "check_against_measurements": {"summary": "This method missed its check against measured shifts twice. At first, against the stack with no layer, only three of La, Al, Y, Mg and Sc had the right sign, where four were asked. The blank was brought in after that, and Ti, Ta, Sr and three lanthanides were tried, the last with Y standing in for them in the melt. Differences between layers were then 0.32 V off (root mean square), where 0.25 was allowed and predicting no change gives 0.44. Against the blank, ten of the 11 shifts were too negative, and two of the three measured as positive weren't reproduced. The most negative shift was about twice the largest reported for it, and for the four new elements with negative measured shifts, differences were no better than predicting none. So the check supports a large change's direction, and not its size. Most measured doses are unknown, and two values are inferred from abstracts. The other elements, and the gap, thickness and energy, are unchecked.", "properties": {"threshold shift": {"bar": "missed, with differences between layers 0.32 V off, where 0.25 was allowed and predicting no change gives 0.44, and two of three measured positive shifts not reproduced", "least_change_taken_as_resolved": "0.75 V"}}}, "limits": "There is no silicon channel, gate metal or fixed charge, and the layer was put at the interface by hand. The potentials have no explicit long-range electrostatics. PET-MAD's energies favour large dipoles more than r²SCAN's do, so it probably exaggerates differences between layers. The slab's free faces can set its gap. The melt's height is fixed by an assumed volume for each oxide, which the added thickness mostly repeats.", "caution": "Some of these results are doubtful; see the notes after them.", "zero_of_the_shifts": "The blank only adds HfO₂ to HfO₂, which should shift nothing, yet its vacuum step lies 0.26 ± 0.05 V from that of the stack with no layer, for an unknown cause. So the zero of these shifts is unsure by about that much, and those from the blank were mostly more negative than the measured ones. This layer's mean shift is negative from the blank and positive from the stack with no layer, so the calculation doesn't show which way it moves a threshold.", "cells": 128, "threshold_shift_V": {"mean": -0.177, "standard_error": 0.075}, "added_thickness_angstrom": {"mean": 2.215, "standard_error": 0.022}, "slab_gap_r2SCAN_plus_HSE06_opening_eV": {"mean": 4.878, "standard_error": 0.05}, "energy_per_cation_from_crystalline_oxide_eV": {"mean": 0.071, "standard_error": 0.034}, "single_cells_shifts_V": [1.03, 0.1, -0.09, -1.43, -0.62, 0.73, 0.78, -1.48, -1.52, -2.05, -0.63, -0.18, -0.56, 0.8, 0.2, -0.58, 0.37, -0.26, -0.09, -0.21, -0.11, 0.08, -0.68, -0.95, -0.56, -0.27, -0.54, -0.34, 0.34, 1.92, -0.45, 0.25, -0.0, 0.23, 0.95, -3.51, -0.13, 0.43, -0.32, -0.81, -0.14, 1.16, -0.33, 0.21, -0.61, -0.08, 0.99, 0.85, -0.34, -0.25, -0.17, 0.74, 0.5, 0.57, 0.06, -0.13, -1.22, 1.33, -0.32, -0.38, -0.23, -0.02, -0.41, 0.92, -0.5, 0.39, 0.54, 0.12, -0.67, 0.23, 0.45, -0.36, 1.02, 0.33, 0.73, -0.71, -0.26, -0.12, -0.61, -0.96, -0.81, 0.42, -0.02, 0.16, 0.72, 0.34, -2.01, -1.03, -0.83, -2.52, 2.07, -1.05, 1.52, 0.29, -0.78, 0.31, -1.18, 0.43, -0.81, -0.97, -1.08, -0.21, 0.42, 0.39, 0.35, -0.6, 0.14, -1.47, -1.1, 0.32, 0.92, 0.18, -0.48, -1.78, 1.26, -1.54, -1.4, -1.05, -0.46, -0.04, -0.35, 0.17, 0.69, -0.68, -1.33, 0.03, 0.28, -0.66], "report": "Means over 128 cells, each ± its standard error. Learned potentials melted, quenched and relaxed them, and r²SCAN relaxed their middles further.\nThreshold shift from the blank: −0.18 ± 0.08 V. Single cells scatter by 0.85 V, with quartiles of −0.63, −0.14 and +0.34 V.\nThat is a dipole of −0.06 ± 0.03 D for each added cation, counted positive where the hafnia's side is positive.\nFrom the stack with no layer, the shift would be +0.09 ± 0.08 V. The check against measurements didn't settle which zero is better. The two zeros give opposite signs here.\nFormal ionic charges on the same atoms, with no electronic screening, would give −0.85 ± 0.28 V from the blank.\nIn 4 of the cells, HSE06 at fixed atoms moves the shift by −0.01 ± 0.01 V. That isn't included.\nNo measured shift was compared for Ga.\nNo measured shift was compared for Nd.\nGa: effective coordination number 4.0, with Ga–O bonds of 1.87 Å. Of its oxygens, 39% also bind Si and 56% Hf. Its depths have a standard deviation of 1.9 Å.\nNd: effective coordination number 5.3, with Nd–O bonds of 2.39 Å. Of its oxygens, 42% also bind Si and 55% Hf. Its depths have a standard deviation of 1.9 Å.\nAgainst the stack with no layer, Si–O–Si bridges change by −2.0 ± 0.2 a cell, and oxygens on just one Si by +4.2 ± 0.4. Against the blank, whose HfO₂ itself opens about two bridges, they change by −0.0 ± 0.2 and +0.1 ± 0.4.\nThickness added to the stack with no layer: +2.21 ± 0.02 Å. The melt was held 2.25 Å taller, by an assumed 31.0 Å³ for each added cation with its oxygen, so this thickness mostly repeats an input.\nGap of the whole slab: 4.88 ± 0.05 eV, against 5.09 in the blank. It is r²SCAN's mean of 3.80 eV, plus the 1.08 eV that HSE06 adds in 4 of the cells.\nIn r²SCAN the highest filled state lies 95% on O, with 23% in the two unmelted outer layers. In r²SCAN the lowest empty state lies 51% on O, 27% on Hf, 14% on Ga, with 32% in the two unmelted outer layers. A state's shares are as our DFT code divides it among the atoms, and another division would give other shares.\nEnergy to take in a cation from Ga₂O₃ (space group 12, relaxed in r²SCAN in VASP) and Nd₂O₃ (space group 206, relaxed in r²SCAN in VASP): +0.07 ± 0.03 eV. It includes what the fast quench leaves in the glass.\nThe learned potential is poor for open 4f shells, so it melted La in place of Nd, and only the DFT relaxation tells the two apart. There Nd is trivalent, with its 4f electrons held in the core, so their levels are left out of the gap.\nr²SCAN's root mean square force on the melted atoms was 0.21 eV/Å before it relaxed them. The largest force left in a cell has a median of 0.10 eV/Å, and is at most 1.55.", "notes_on_the_results": {"known_limit": "Where our DFT code holds a lanthanide's 4f shell in the core, it uses pslibrary's PAW files with an added f projector. That projector was set by agreement with VASP, so a repeat in VASP isn't wholly independent. "}, "run_times": ["melt and quench of 2 cells with the learned potential PET-MAD, 64 runs (164 atoms): 2,640 to 5,559 s each on 4 vCPUs (AMD EPYC, Intel Xeon).", "r²SCAN relaxation in our DFT code, 128 runs (164 atoms): 117 to 1,167 s each on 16 vCPUs (AMD EPYC, Intel Xeon).", "HSE06 single point in our DFT code, 4 runs (164 atoms): 481 to 775 s each on 16 vCPUs (AMD EPYC, Intel Xeon)."]}